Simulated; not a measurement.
{"formula": "C8H20Br2CoO6", "space_group": "P-1", "property": "orbital make-up of the electronic states", "method": {"name": "r²SCAN+rVV10, with Löwdin's projections of the states", "program": "our DFT code", "known_error": "In our tests on 61 crystals, our DFT code and VASP agreed within 0.05 eV on a centre and 1 point on a share nine times in ten, but another choice of orbitals often changes a share by 10 to 60% of itself, and typically moves a centre by 0.1 eV, or by 0.3 for an early metal's d and 0.7 for a metal's p."}, "notes": ["Our DFT code projects the states on free atoms' orbitals, made orthogonal by Löwdin's method, and our own script averages over energy, so counts and shares are approximate.", "A shell's centre is the mean energy of the middle 80% of its filled states, over all its element's atoms, and its marks are the means around their 10% and 90% points. Its count includes its share of the bonds, so a formally empty shell has one too.", "What a shell has below the lowest energy that is counted, as in the 2s bands of N, O and F, is left out, so its count can be short.", "Energies are from the valence-band top, and states are counted down to −12 eV. A shell may have gaps between its marks, so its centre is a mean and needn't be a level. Weight in a distant band can pull a mark far out, and the centre too.", "The shares of the highest filled and the lowest empty state are means over any states that are degenerate with them. Those within 0.3 eV can differ, since a flatter band nearby can outweigh that state.", "The rest of the states lies in shells that aren't named, such as most elements' outer s, or in no orbital, as between the atoms. Most metals' empty p shells aren't projected on, so their neighbours' counts and shares take in part of that weight.", "These states are calculated without spin–orbit coupling, which would split Br 4p.", "The remaining notes are on the crystal's structure and ground state.", "Without a U, the gap in r²SCAN+rVV10 of a compound with moments on an open d shell can be several times too narrow.", "r²SCAN+rVV10 can choose the wrong magnetic order, or give one to a crystal that really has none."], "caution": "The crystal's structure or ground state is in some doubt; see the notes after the results.", "structure": {"cell": {"a": 5.716, "b": 6.86, "c": 10.062, "alpha": 99.77, "beta": 102.04, "gamma": 111.76}, "sites": [["Co", "1a", 0, 0, 0], ["H", "2i", 0.1609, 0.2516, 0.7913], ["H", "2i", 0.1609, 0.4851, 0.9023], ["H", "2i", 0.2343, 0.6306, 0.3586], ["H", "2i", 0.2665, 0.9549, 0.2347], ["H", "2i", 0.2637, 0.7418, 0.5379], ["H", "2i", 0.3023, 0.1053, 0.6065], ["H", "2i", 0.3024, 0.2507, 0.4748], ["H", "2i", 0.3539, 0.5693, 0.1493], ["H", "2i", 0.4533, 1.0007, 0.1381], ["H", "2i", 0.4921, 0.3969, 0.2153], ["C", "2i", 0.2729, 0.3886, 0.8852], ["C", "2i", 0.332, 0.7779, 0.447], ["C", "2i", 0.3713, 0.1373, 0.5151], ["C", "2i", 0.4645, 0.4722, 0.1297], ["O", "2i", 0.2495, 0.9374, 0.4042], ["O", "2i", 0.2673, 0.9366, 0.1356], ["O", "2i", 0.3109, 0.2977, 0.0028], ["Br", "2i", 0.0981, 0.817, 0.7875]], "relaxed_in": "r²SCAN+rVV10", "starting_structure": "a measured one from the Crystallography Open Database"}, "values": {"filled_shells": {"Co 3d": {"electrons_per_atom": 7.3, "centre_eV": -1.91, "lower_mark_eV": -4.6, "upper_mark_eV": -0.1}, "H 1s": {"electrons_per_atom": 0.6, "centre_eV": -6.16, "lower_mark_eV": -9.7, "upper_mark_eV": -3.0}, "C 2p": {"electrons_per_atom": 2.7, "centre_eV": -6.23, "lower_mark_eV": -8.8, "upper_mark_eV": -3.3}, "O 2p": {"electrons_per_atom": 4.5, "centre_eV": -5.23, "lower_mark_eV": -8.7, "upper_mark_eV": -1.9}, "Br 4p": {"electrons_per_atom": 5.6, "centre_eV": -1.74, "lower_mark_eV": -3.1, "upper_mark_eV": -1.0}}, "shares_within_0.3_eV_of_the_valence_band_top_percent": {"Co 3d": 85, "Br 4p": 10, "O 2p": 3, "C 2p": 1, "H 1s": 1, "the rest": 1}, "shares_within_0.3_eV_of_the_conduction_band_bottom_percent": {"Co 3d": 94, "O 2p": 3, "Br 4p": 2, "the rest": 1}, "shares_of_the_highest_filled_state_percent": {"Co 3d": 80, "Br 4p": 12, "O 2p": 6, "C 2p": 1, "H 1s": 1, "the rest": 1}, "shares_of_the_lowest_empty_state_percent": {"Co 3d": 94, "O 2p": 3, "Br 4p": 1, "H 1s": 1, "the rest": 1}, "other_spins_edge_below_the_valence_band_top_eV": 0.49, "other_spins_edge_above_the_conduction_band_bottom_eV": 2.65, "top_and_bottom_have_opposite_spins": false}, "ground_state": {"method": "r²SCAN+rVV10", "program": "our DFT code", "energy_above_hull_meV_per_atom": 161, "magnetic_order": "ferromagnetic", "kind_of_order_is_decided_in_this_method": false}, "notes_on_the_results": {"notes": ["The remaining notes are on the crystal's structure and ground state.", "The magnetic order is undecided, since the lowest states are too close to rank with confidence."]}, "run_times": {"this_property": ["Our DFT code, r²SCAN+rVV10 single point with density of states (37 atoms, 60 k-points, 594-point k-mesh for the density of states, spin-polarised): 2.2 min on 16 vCPUs (AMD EPYC)."]}}